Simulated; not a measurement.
{"formula": "V4O7F5", "space_group": "P1", "property": "magnetic ground state among collinear orders", "method": {"name": "r²SCAN+U (U = 1 eV on V)", "program": "dft", "known_error": "On oxides and halides with a U in our tests, it told rightly whether a magnet has a net moment or is an antiferromagnet in 158 of 184, missed measured ordered moments by 0.3 μB on average, and gave an order to 10 of 11 that really have none. Its competing phases and elements may have used any of our builds. Put on one zero, their energies agreed within 0.13 meV per atom in nine of ten, but about one magnetic run in fifty ended in another state."}, "notes": ["The moments are spins alone, and a site's is that within a sphere whose radius is about 0.4 of its atom's shortest bond.", "A label such as V1 counts that element's sites, in the structure's order.", "A U can give moments to a compound with one d electron that really has none, as it does the metal SrVO₃, and VO₂, whose ions really pair."], "caution": "Some of these results are doubtful; see the notes after them.", "structure": {"cell": {"a": 5.079, "b": 5.246, "c": 7.289, "alpha": 93.12, "beta": 90.36, "gamma": 90.22}, "sites": [["V", "1a", 0, 0, 0], ["V", "1a", 0.0077, 0.9885, 0.5118], ["V", "1a", 0.4973, 0.4892, 0.0225], ["V", "1a", 0.5709, 0.4863, 0.5179], ["O", "1a", 0.3317, 0.2329, 0.9554], ["O", "1a", 0.4446, 0.5233, 0.2411], ["O", "1a", 0.6259, 0.5128, 0.7363], ["O", "1a", 0.7475, 0.82, 0.0307], ["O", "1a", 0.7523, 0.2323, 0.4483], ["O", "1a", 0.8264, 0.7333, 0.4496], ["O", "1a", 0.9591, 0.0202, 0.735], ["F", "1a", 0.1313, 0.0226, 0.2479], ["F", "1a", 0.2453, 0.3274, 0.5328], ["F", "1a", 0.2484, 0.7254, 0.9413], ["F", "1a", 0.3337, 0.8272, 0.5324], ["F", "1a", 0.8326, 0.3308, 0.0443]], "relaxed_in": "r²SCAN+U (U = 1 eV on V)", "starting_structure": "a calculated one from the Materials Project"}, "values": {"magnetic_order": "antiferromagnetic", "kind_of_order_is_decided_in_this_method": true, "net_moment_μB_per_formula_unit": 0.0, "site_moments_μB": {"V1": [0.7, -0.7], "V2": [0.09, -0.09], "O4": [0.12, -0.12], "O7": [0.06, -0.06]}, "list_of_orders": [{"order": "the ground state's order (spins opposed in none of the V1–V1 pairs at 5.08 Å, none at 5.25 Å, half at 7.29 Å and none at 7.32 Å)", "energy_meV_per_magnetic_atom": -0.6}, {"order": "spins opposed in all of the V1–V1 pairs at 5.08 Å, none at 5.25 Å, all at 7.29 Å and all at 7.32 Å", "energy_meV_per_magnetic_atom": -0.4}, {"order": "spins opposed in none of the V1–V1 pairs at 5.08 Å, all at 5.25 Å, all at 7.29 Å and all at 7.32 Å", "energy_meV_per_magnetic_atom": -0.4}, {"order": "spins opposed in all of the V1–V1 pairs at 5.08 Å, all at 5.25 Å, half at 7.29 Å and none at 7.32 Å", "energy_meV_per_magnetic_atom": -0.4}, {"order": "parallel spins", "energy_meV_per_magnetic_atom": 0}]}, "ground_state": {"method": "r²SCAN+U", "program": "dft", "energy_above_hull_meV_per_atom": 17}, "notes_on_the_results": {"notes": ["By their coarse meshes of k-points, the list's energies can be several meV off.", "The lowest orders that were compared lie within 1 meV per magnetic atom of each other, so in this method the crystal would order only below about 10 K, if at all, unless other pairs of spins couple more strongly.", "Another structure of this formula, one from the Materials Project in space group P1 too but with its atoms arranged differently, lies 6 meV per atom below the crystal.", "Spins are parallel out to 5.25 Å, and opposed in half of the V1–V1 pairs at 7.29 Å and in none at 7.32 Å. The spins form alternating (001) layers, 7.3 Å apart.", "This is the lowest state found from nine collinear starts. The list's distances and energies, per magnetic atom, are from rougher runs with fewer k-points, on the structure relaxed from parallel spins. With the full k-points, and relaxed only where that promised a gain, this state lies 0.6 meV per magnetic atom below parallel spins. Relaxing this order promised next to no gain, so its structure is the one to which the parallel start relaxed. The list leaves out further states, from +0.2 up. The atoms that count as magnetic here are 1/4 of the V.", "The electrons with a U may settle in several states, and this is the lowest that a search found in this cell."]}}